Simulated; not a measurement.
{"formula": "Nd2Br5", "space_group": "P2_1/m", "property": "band gap", "method": {"name": "HSE06, without phonons or spin–orbit coupling", "program": "our DFT code", "known_error": "We have no test on such magnets, and in our tests on 44 magnetic insulators of 3d metals HSE06 missed the measured gap by 0.7 eV on average."}, "notes": ["Whether the gap is direct is judged in the zone of the magnetic cell, which is twice as large as the crystal's primitive cell and folds its bands.", "Real 4f levels can lie within the gap, and absorb light below it.", "The remaining notes are on the crystal's structure and ground state.", "Nd is calculated as trivalent, with its 4f electrons held in the core, so their moment and levels are left out. Its PAW file is pslibrary's, regenerated with an added f projector that was set by agreement with VASP.", "Nd is really divalent in salts such as its diiodide, but is held trivalent here. This crystal's salt-forming anions can't take three electrons from each Nd, so it may really hold Nd²⁺, with another gap, volume and energy, or lie above a mixture that does.", "r²SCAN+rVV10 can choose the wrong magnetic order, or give one to a crystal that really has none."], "caution": "The crystal's structure or ground state is in some doubt; see the notes after the results.", "structure": {"cell": {"a": 7.807, "b": 4.135, "c": 13.269, "beta": 90.87}, "sites": [["Nd", "2e", 0.0769, 0.25, 0.3407], ["Nd", "2e", 0.5791, 0.25, 0.8396], ["Br", "2e", 0.1482, 0.25, 0.1188], ["Br", "2e", 0.1675, 0.25, 0.7279], ["Br", "2e", 0.4559, 0.25, 0.3224], ["Br", "2e", 0.6496, 0.25, 0.0702], ["Br", "2e", 0.8074, 0.25, 0.5099]], "relaxed_in": "r²SCAN+rVV10", "starting_structure": "a guess, made by putting other elements into another crystal's structure, and relaxing or resizing it with learned potentials"}, "values": {"band_gap_eV": 0.92, "gap_type": "indirect", "least_direct_gap_eV": 1.05, "sizes_of_the_largest_moments_within_atomic_spheres_μB": {"Nd": 0.18}}, "ground_state": {"method": "r²SCAN+rVV10", "program": "our DFT code", "energy_above_hull_meV_per_atom": 0, "band_gap_eV": 0.58, "magnetic_order_without_4f_moments": "antiferromagnetic", "kind_of_order_is_decided_in_this_method": false}, "notes_on_the_results": {"notes": ["The remaining notes are on the crystal's structure and ground state.", "The magnetic order is undecided, since the lowest states are too close to rank with confidence.", "The gap depends on the order: in r²SCAN+rVV10 and on the same k-points, another state, with a net moment of 1.0 μB per formula unit, has a gap that is 0.24 eV narrower."]}, "run_times": {"this_property": ["Our DFT code, HSE06 single point with band energies (28 atoms, 15 k-points, bands at 9 k-points, spin-polarised): 24 min on 32 vCPUs (Intel Xeon)."]}}